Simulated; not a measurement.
{"formula": "Al4GeS4", "space_group": "Pa-3", "property": "electric field gradients and quadrupole couplings", "method": {"name": "r²SCAN", "program": "dft", "known_error": "In our tests on 74 crystals, 83 quadrupole couplings of various elements lay typically 10% from the measured ones, and within 25% four times in five, though small ones can be far off."}, "notes": ["The gradients are for atoms at rest. Vzz is the tensor's principal value of largest size. A coupling is the size of eQVzz/h, for the isotope's tabulated quadrupole moment Q (Stone, IAEA, INDC(NDS)-0833, 2021). A site's number counts its element's sites in the structure's order.", "The remaining notes are on the crystal's structure and ground state.", "The gap in r²SCAN is typically 20 to 30% too narrow, by our tests."], "values": {"sites": {"Al1": {"Vzz_1e21_V_per_m2": -3.18, "asymmetry": 0.0, "Vzz_axis": "along ⟨111⟩ (towards a neighbouring Ge)", "isotope": "27Al", "quadrupole_coupling_size_MHz": 11.3, "highest_NQR_line_MHz": 3.38}, "Al2": {"Vzz_1e21_V_per_m2": -2.96, "asymmetry": 0.19, "Vzz_axis": "towards a neighbouring Ge", "isotope": "27Al", "quadrupole_coupling_size_MHz": 10.5, "highest_NQR_line_MHz": 3.12}, "Ge": {"Vzz_1e21_V_per_m2": -1.25, "asymmetry": 0.0, "isotope": "73Ge", "quadrupole_coupling_size_MHz": 5.92, "highest_NQR_line_MHz": 0.986}, "S1": {"Vzz_1e21_V_per_m2": -7.51, "asymmetry": 0.0, "isotope": "33S", "quadrupole_coupling_size_MHz": 12.6, "highest_NQR_line_MHz": 6.3}, "S2": {"Vzz_1e21_V_per_m2": -5.42, "asymmetry": 0.73, "isotope": "33S", "quadrupole_coupling_size_MHz": 9.1, "highest_NQR_line_MHz": 4.94}}}, "structure": {"cell": {"a": 11.526}, "sites": [["Al", "8c", 0.2213, 0.2213, 0.2213], ["Al", "24d", 0.0384, 0.5691, 0.7227], ["Ge", "8c", 0.0982, 0.0982, 0.0982], ["S", "8c", 0.4158, 0.4158, 0.4158], ["S", "24d", 0.0883, 0.7492, 0.159]], "relaxed_in": "r²SCAN", "starting_structure": "a guess, made by putting other elements into another crystal's structure, and relaxing or resizing it with learned potentials"}, "ground_state": {"method": "r²SCAN", "program": "dft", "energy_above_hull_meV_per_atom": 0, "magnetic_order": "none"}, "notes_on_the_results": {"notes": ["By Löwdin's projections, Al1's p orbital along the axis of Vzz holds 0.64 electrons, and the two across it 0.47 each on average; Al2's p orbital along the axis of Vzz holds 0.67 electrons, and the two across it 0.47 each on average. These counts move charge from anions to cations, so they compare only between sites with like neighbours, and to about 0.03 electron. In our tests an imbalance of under 0.2 electron followed the gradient poorly."]}, "run_times": {"this_property": ["r²SCAN single point with electric field gradients (72 atoms, 32 k-points): 24 s on 16 vCPUs (AMD EPYC).", "r²SCAN single point (72 atoms, 32 k-points): 35 s on 16 vCPUs (AMD EPYC).", "Together these used 16 vCPU-minutes."]}}